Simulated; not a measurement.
{"formula": "C12H13Fe2NO6S2", "space_group": "P-1", "property": "Bader charges", "method": {"name": "r²SCAN+rVV10, with Bader's analysis of the density", "program": "our DFT code", "known_error": "In our tests on over 100 crystals, our DFT code's and VASP's mean charges of an element differed by 0.01 e in the median, and by about 0.3 e at most, in perchlorates, where our DFT code's match a calculation with all the electrons."}, "notes": ["Sites are numbered by element in the order of the structure's list, and are given only where an element's atoms differ by 0.05 e or more.", "A Bader charge is not an oxidation state: in a salt it's usually smaller, and in an alloy it also counts how the atoms share the space.", "Our own script averages the atoms' charges, and gives any maximum of the density on a bond between two like atoms of a non-metal or metalloid to those atoms.", "The remaining notes are on the crystal's structure and ground state.", "In a crystal of molecules, the gap in r²SCAN+rVV10 was typically 35 to 45% narrower than by G₀W₀ in our tests."], "values": {"mean_charges_e": {"N": -1.08, "H": 0.03, "Fe": 0.79, "C": 0.57, "O": -1.2, "S": -0.27}, "charges_of_unlike_sites_e": {"H1": 0.01, "H2": 0.01, "H3": 0.02, "H4": 0.08, "H5": 0.01, "H6": 0.03, "H7": 0.01, "H8": 0.02, "H9": 0.04, "H10": 0.01, "H11": 0.09, "H12": 0.0, "H13": 0.04, "C1": -0.01, "C2": 1.0, "C3": 0.99, "C4": 1.0, "C5": 0.36, "C6": 0.29, "C7": -0.01, "C8": 1.0, "C9": -0.03, "C10": 0.29, "C11": 0.97, "C12": 1.0}, "mean_basin_volumes_Å3": {"N": 10.3, "H": 6.9, "Fe": 9.5, "C": 9.2, "O": 20.0, "S": 22.3}}, "structure": {"cell": {"a": 7.244, "b": 11.188, "c": 11.429, "alpha": 115.35, "beta": 95.66, "gamma": 98.79}, "sites": [["N", "2i", 0.2338, 0.1303, 0.3164], ["H", "2i", 0.017, 0.6205, 0.607], ["H", "2i", 0.0438, 0.7635, 0.7594], ["H", "2i", 0.0882, 0.7854, 0.6194], ["H", "2i", 0.1126, 0.1176, 0.1373], ["H", "2i", 0.1836, 0.2566, 0.5628], ["H", "2i", 0.2129, 0.4231, 0.58], ["H", "2i", 0.2996, 0.3421, 0.2392], ["H", "2i", 0.3337, 0.4715, 0.4009], ["H", "2i", 0.3551, 0.1061, 0.1481], ["H", "2i", 0.4102, 0.3481, 0.5691], ["H", "2i", 0.4128, 0.1448, 0.4786], ["H", "2i", 0.4893, 0.3587, 0.3597], ["H", "2i", 0.531, 0.1321, 0.3455], ["Fe", "2i", 0.0882, 0.7979, 0.2143], ["Fe", "2i", 0.3788, 0.7962, 0.1114], ["C", "2i", -0.0027, 0.7245, 0.6536], ["C", "2i", 0.0577, 0.1031, 0.6877], ["C", "2i", 0.0752, 0.3319, 0.9221], ["C", "2i", 0.1179, 0.6918, 0.29], ["C", "2i", 0.2112, 0.2747, 0.3834], ["C", "2i", 0.22, 0.0799, 0.177], ["C", "2i", 0.2584, 0.3278, 0.5323], ["C", "2i", 0.2984, 0.675, 0.9444], ["C", "2i", 0.3412, 0.3662, 0.3427], ["C", "2i", 0.396, 0.1, 0.3719], ["C", "2i", 0.4195, 0.1013, 0.8975], ["C", "2i", 0.4813, 0.6824, 0.1526], ["O", "2i", 0.1531, 0.0407, 0.6231], ["O", "2i", 0.1445, 0.6246, 0.3398], ["O", "2i", 0.1747, 0.4162, 0.0148], ["O", "2i", 0.2396, 0.599, 0.8365], ["O", "2i", 0.2874, 0.0288, 0.8961], ["O", "2i", 0.4544, 0.3912, 0.8192], ["S", "2i", 0.144, 0.895, 0.0817], ["S", "2i", 0.378, 0.9192, 0.3264]], "relaxed_in": "r²SCAN+rVV10", "starting_structure": "a measured one from the Crystallography Open Database"}, "ground_state": {"method": "r²SCAN+rVV10", "program": "our DFT code", "energy_above_hull_meV_per_atom": 255, "magnetic_order": "none"}, "notes_on_the_results": {"notes": ["The basins leave out 3% of the cell, where the density is under 0.001 electrons per bohr³.", "The remaining notes are on the crystal's structure and ground state.", "Its volume ends 6% smaller than in the measured structure from which it began. The calculation leaves out thermal and zero-point expansion."]}, "run_times": {"this_property": ["Our DFT code, r²SCAN+rVV10 single point with Bader charges (72 atoms, 54 k-points): 59 s on 16 vCPUs (AMD EPYC)."]}}